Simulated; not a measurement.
{"film": "amorphous In–Ga–Zn oxide (In:Ga:Zn = 1:1:4)", "defect": "one H in an oxygen vacancy", "method": "Plane-wave PAW DFT in VASP 6.6.1, with the potentials In_d, Ga_d_GW, Zn, O and H, at 450 eV, in a periodic amorphous cell of about 72 metal atoms, made self-consistent at the one k-point (¼, ¼, ¼). Each run begins with a rough one in PBEsol, which in a charged cell gives a BRMIX warning, as it starts from neutral atoms. Every run is a single point at a structure that r²SCAN relaxed in our DFT code, in a cell that a learned potential had quenched. A defect's structure is a minimum from a search about one site. It needn't be the lowest there, nor its charge the stable one. The cell has one defect for about 100 O, and a uniform background cancels any charge. Its O are matched to the perfect film's by the least movement, which also names any vacant site, and a distance from the defect is from the nearest of that site and its H. r²SCAN and LAK are meta-GGAs, and HSE06 is a screened hybrid. A quadrupole coupling, as NMR sees it, is C_Q = eQV_zz/h, where V_zz is the largest principal value in size of the electric field gradient at the nucleus, with the atoms at rest and no spin. η is that tensor's asymmetry, from 0 to 1, and near 1 the sign of C_Q means little. Q is 2.85783 for ²H, −25.58 for ¹⁷O, 772 for ¹¹⁵In, 107 for ⁷¹Ga and 122 for ⁶⁷Zn, in mb (Pyykkö, Mol. Phys. 116, 1328, 2018), the last good to 8%. The cores are frozen, so their polarisation is left out. The atoms described are any H, any hydroxyl's O, the nearest metal to any H on metal and, where electrons are trapped, the nearby metal or pair of metals whose spheres gain most s electrons in r²SCAN. Beside an H, those must also match the metals that hold the electrons in our DFT code. If that leaves no O or no metal, the most changed one is added, which is that within 4 Å whose 1s level the defect moves most, up or down. In, Ga and Zn count as bonded to O within 2.65, 2.35 and 2.5 Å, and to H within 2.45, 2.2 and 2.25, and H to O within 1.3.", "film's_making": "The film is modelled by 6 cubic, periodic and stoichiometric cells of 156 atoms, with no surface and no hydrogen of their own. A learned potential cooled each from a melt, at 10 K/ps from 1,900 to 700 K, at no pressure. 2 more of this film's cells were dropped for beginning to crystallise. r²SCAN relaxed the cells to zero pressure, though a cube keeps a shear stress of about 1 GPa, and aged them: it put a vacancy (neutral, and +2) or a proton at each O, or a hydride beside each metal atom, relaxed, undid that and relaxed again, and kept any form that was over 0.04 eV lower with no O–O or metal–metal bond. A wider search can still find lower ones. A sputtered or ALD film isn't made so, and its structure may differ.", "known_errors": "Against PySCF's r²SCAN with all electrons in 11 small molecules, the gradients at In, Ga and Zn were on average 10 to 12% too small with the usual potentials, and 2 to 4% with semicore ones, which free the next s and p shells. With either they were about 4% too small at O, and 3% too large at H. In four cells of amorphous InGaZnO₄, semicore potentials raised In's by 10%, Ga's by 9% and Zn's by 4%. No value here is corrected for that. In five defects' cells with the usual potentials, a cutoff of 600 eV or four k-points moved an element's in r²SCAN by under 1% on average. No larger cell was tried, and no second code has repeated a film.", "lab_check": "Against seven measured couplings of Zn, Ga and O in crystalline oxides and hydroxides, r²SCAN's median miss was 20%, which misses our bar of 15%, LAK's 20% and HSE06's 18%. r²SCAN's were 20 to 26% too small at three Ga, 43% at the one Zn, and up to 17% too large at three O. With semicore potentials, which we tried afterwards, its median miss was 18%. We found none at In or H, or in a film.", "series": "Quadrupole couplings: single H atoms in oxygen vacancies in amorphous In–Ga–Zn oxide (In:Ga:Zn = 1:1:4)", "cell": {"name": "cell 5, site 107", "atoms_with_no_defect": "In12 Ga12 Zn48 O84", "side_Å": 12.55, "film's_density_g/cm³": 5.7}, "charge": "−1", "hydrogen_is": "H on metal", "metals_about_the_vacant_site_in_the_perfect_film": "InGaZn2", "atoms_within_4_Å_of_the_defect_or_described_below,_by_their_numbers_in_this_cell,_xyz_in_Å": "the vacant site: -0.01 -0.29 -0.35; H 155: 0.00 0.00 0.00; Ga 15: -0.35 1.54 -0.32; Zn 28: 0.30 -0.60 1.67; In 3: -1.07 -1.89 -1.83; Zn 68: 2.48 -0.95 -0.58; O 116: 1.26 -2.27 -1.48; O 140: 2.17 -1.04 1.39; O 103: -2.17 1.75 -0.39; O 107: 0.41 2.64 0.96; O 85: 0.01 2.07 -2.08; O 146: 2.64 0.92 -1.15; O 111: -0.59 0.50 2.95; O 122: -0.48 -2.46 1.74; O 87: -2.79 -0.46 1.35; O 95: -2.87 -0.70 -1.73; In 9: 0.30 -3.51 0.03; Ga 13: -3.25 0.26 -0.25; O 99: -0.65 -0.81 -3.58; Zn 62: -2.48 -2.31 1.59; Zn 49: -0.38 2.52 2.74; In 1: 2.02 2.79 -1.98", "about_this_form": ["In r²SCAN this form's highest filled level lies over the conduction edge or within 0.3 eV of it, so in a larger cell the band may take its electrons.", "Its H is bonded as at charge +1, and metals nearby trap the two further electrons. Except in Ga-rich films with no In, such forms nearly always lie over their site's form at +1 in HSE06, even with the Fermi level at the conduction edge."], "nuclei": [{"nucleus": "²H of atom 155", "is": "an H on metal", "neighbours_(and_how_many_O_each_metal_has)": "Ga at 1.61 Å (3 O), Zn at 1.80 Å (3 O); nearest O at 2.78 and 2.81 Å", "C_Q_MHz": {"r²SCAN": 0.069, "LAK": 0.072, "HSE06": 0.071}, "η": {"r²SCAN": 0.34, "LAK": 0.33, "HSE06": 0.34}}, {"nucleus": "¹⁷O of atom 116", "is": "the most changed O within 4 Å", "neighbours_(and_how_many_O_each_metal_has)": "Zn at 1.88 Å (4 O), Zn at 2.01 Å (4 O), In at 2.17 Å (4 O), In at 2.38 Å (4 O)", "from_the_defect_Å": 2.62, "in_the_perfect_film": "Zn at 1.92 Å (4 O), In at 2.10 Å (4 O), In at 2.14 Å (5 O), Zn at 2.27 Å (5 O)", "moved_from_there_Å": 0.44, "in_the_perfect_film_in_r²SCAN": {"C_Q_MHz": 2.89, "η": 0.94}, "C_Q_MHz": {"r²SCAN": -1.91, "LAK": -1.94, "HSE06": -1.96}, "η": {"r²SCAN": 0.82, "LAK": 0.88, "HSE06": 0.74}}, {"nucleus": "⁷¹Ga of atom 15", "is": "the nearest metal to an H on metal", "neighbours": "O at 1.83, 1.85 and 1.87 Å; H at 1.61 Å; nearest metal Zn at 2.97 Å", "from_the_defect_Å": 1.61, "in_the_perfect_film": "O at 1.84, 1.84, 1.86 and 1.87 Å; nearest metal Zn at 2.97 Å", "moved_from_there_Å": 0.16, "in_the_perfect_film_in_r²SCAN": {"C_Q_MHz": 4.5, "η": 0.94}, "C_Q_MHz": {"r²SCAN": -7.1, "LAK": -7.0, "HSE06": -7.5}, "η": {"r²SCAN": 0.97, "LAK": 1.0, "HSE06": 0.95}}, {"nucleus": "¹¹⁵In of atom 3", "is": "a metal with a share of the trapped electrons", "neighbours": "O at 2.10, 2.17, 2.25 and 2.38 Å; nearest metal In at 2.81 Å", "from_the_defect_Å": 2.42, "in_the_perfect_film": "O at 2.05, 2.09, 2.14, 2.18 and 2.26 Å; nearest metal Zn at 3.07 Å", "moved_from_there_Å": 0.32, "s_electrons_gained_in_r²SCAN": 0.19, "in_the_perfect_film_in_r²SCAN": {"C_Q_MHz": -138, "η": 0.94}, "C_Q_MHz": {"r²SCAN": 315, "LAK": -320, "HSE06": 335}, "η": {"r²SCAN": 0.94, "LAK": 1.0, "HSE06": 0.99}}], "other_atoms_within_4_Å": {"columns": "the atom (and its neighbours), its distance from the defect in Å, C_Q in MHz in the perfect film in r²SCAN, the same here in r²SCAN, LAK and HSE06, and η here in r²SCAN", "rows": ["Zn 28 (3 O and 1 H, was 4 O) 1.80 -16.7 -24.2 -24.4 -25.0 0.81", "Zn 68 (4 O, was 5 O) 2.59 -16.8 16.9 17.3 17.1 0.39", "O 140 (Zn4) 2.78 2.57 2.89 2.73 2.97 0.30", "O 103 (Ga2Zn) 2.82 -3.75 4.07 3.77 4.26 0.86", "O 107 (GaZn2) 2.84 5.71 5.76 5.39 5.93 0.76", "O 85 (InGaZn2) 2.93 -2.41 -2.51 -2.42 -2.55 0.60", "O 146 (InZn2) 3.03 5.37 5.57 5.05 5.84 0.59", "O 111 (In2Zn2) 3.05 2.22 2.38 2.25 2.48 0.85", "O 122 (In2Zn2) 3.05 -2.73 1.85 1.76 1.88 0.87", "O 87 (InGaZn) 3.13 4.93 4.95 4.65 5.13 0.56", "O 95 (InGaZn2, was InGaZn) 3.20 3.50 -3.25 -3.07 -3.55 0.96", "In 9 (4 O) 3.25 -183 111 114 122 0.92", "Ga 13 (4 O) 3.27 -12.1 -13.6 -13.6 -14.2 0.69", "O 99 (In2Zn2) 3.33 2.71 2.64 2.42 2.81 0.37", "Zn 62 (4 O) 3.73 -25.5 24.5 24.8 24.8 0.89", "Zn 49 (4 O) 3.74 14.2 15.7 16.2 16.2 0.78", "In 1 (5 O) 3.97 -79 70 71 73 0.88"]}, "run_times": ["r²SCAN ground state, with core levels and field gradients, in VASP, 2 runs (156 atoms): 541 to 602 s each on 16 vCPUs (AMD EPYC).", "LAK ground state, with core levels and field gradients, in VASP (156 atoms): 1,650 s on 16 vCPUs (Intel Xeon).", "HSE06 ground state, with core levels and field gradients, in VASP (156 atoms): 2,456 s on 16 vCPUs (Intel Xeon)."]}